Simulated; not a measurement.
{"formula": "Y2Ni4Ga3", "space_group": "Cmce", "property": "plasma frequency and Fermi velocity", "method": {"name": "r²SCAN", "program": "The DFT code and BoltzTraP2 26.3.1", "known_error": "In our tests on 28 metals, its plasma frequencies missed the measured ones by 13% in the median and were mostly too high, most of all in the magnets Fe and FeSn, at 1.7 and 2.6 times the measured."}, "notes": ["BoltzTraP2 interpolated the bands from 2380 irreducible k-points. The sums over the Fermi surface are at 300 K, without spin–orbit coupling. The plasma frequency is Drude's, unscreened. All electrons are taken to have one mean free path λ, which isn't calculated. Correlations that make electrons heavier are left out."], "structure": {"cell": {"a": 5.339, "b": 14.87, "c": 7.018}, "sites": [["Y", "8f", 0, 0.1063, 0.4146], ["Ni", "8e", 0.25, 0.4299, 0.25], ["Ni", "8f", 0, 0.1736, 0.0097], ["Ga", "4a", 0, 0, 0], ["Ga", "8e", 0.25, 0.2662, 0.25]], "relaxed_in": "r²SCAN", "starting_structure": "a calculated one from the Alexandria database"}, "values": {"plasma_frequency_eV": 3.37, "rms_fermi_velocity_1e5_m_per_s": 3.51, "resistivity_times_mean_free_path_1e-16_ohm_m2": 16.1, "lowest_plasma_frequency_eV": 3.16, "highest_plasma_frequency_eV": 3.73, "resistivity_times_mean_free_path_along_best_axis_1e-16_ohm_m2": 13.6, "resistivity_times_mean_free_path_along_worst_axis_1e-16_ohm_m2": 18.0}, "ground_state": {"method": "r²SCAN", "program": "dft", "energy_above_hull_meV_per_atom": 50, "magnetic_order": "none"}, "notes_on_the_results": {"notes": ["The plasma frequency is 3.73 eV along b, 3.20 along a and 3.16 along c, with a root mean square of 3.37. On their own k-mesh, these sums have 0.55 states per eV and atom at the Fermi level.", "The resistivity times λ is 13.6 × 10⁻¹⁶ Ω m² along b, 17.4 along a and 18.0 along c, with a harmonic mean of 16.1."]}, "run_times": {"this_property": ["r²SCAN single point with band energies, 12 runs (18 atoms, 160 k-points): from 11 s (bands at 70 k-points) to 99 s (bands at 793 k-points) on 16 vCPUs, summing to 10 min.", "BoltzTraP2, band interpolation and Boltzmann transport, 5 runs (18 atoms, 8 bands): from 3 s (70 irreducible k-points) to 32 s (2,380 irreducible k-points) on 4 vCPUs (AMD EPYC), summing to 47 s.", "Together these used 2.8 vCPU-hours."]}}